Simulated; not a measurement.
{"series": "CHC(C)O*, on the clean faces of conductors", "what_changes": "the face", "about": "These values are gathered from the members' own records, and the series may have further members that aren't given here. A pair of members is compared in the methods that have both. The methods disagree on it if two put it in opposite orders, each by more than any stated margin, and it's otherwise too close to tell if one is within that margin. Signs are counted likewise. A percentage is null where the mean size is within the margin. Agreement between methods doesn't show that they're right.", "quantities": [{"quantity": "the energy of 3 CH4(g) + H2O(g) → CHC(C)O* + 6.5 H2(g), in eV", "methods_and_checks": ["Plane-wave PAW DFT. rev-vdW-DF2 made the structures and vibrations, from starts that learned potentials proposed, and r²SCAN+rVV10, optB88-vdW and RPBE are single points on those structures. optB88-vdW is close kin to rev-vdW-DF2, so their agreement shows little, and RPBE has no dispersion, so it binds large fragments too weakly. A star marks what is adsorbed. Each fragment is alone in its cell on a clean face, where a film that grows is crowded and rough. Energies are electronic, with no zero-point energy unless they say so. Against 9 binding energies of H, O and small molecules on Ru, Rh and Ir, derived from measurements, the mean absolute error was 0.33 eV (29% of the mean size) in rev-vdW-DF2, 0.49 (43%) in r²SCAN+rVV10, 0.33 (29%) in optB88-vdW and 0.29 (25%) in RPBE. In rev-vdW-DF2, all of them were too strong. RPBE's error is mostly that of NH₃ and two alkanes, which it binds too weakly or not at all. In rev-vdW-DF2, 7 differences between them of over 0.2 eV (0.61 on average) were 25% off, and 100% had the right sign. So rev-vdW-DF2 missed our pass mark (0.2 eV and 25%, with differences under 50% off and 85% right in sign). Trends between faces are barely tested. No measured case had a halogen, a precursor or a large ligand, or was on Mo or a compound."], "members": [{"member": "Cu(111)", "rev-vdW-DF2": 6.98, "r²SCAN+rVV10": 7.31, "optB88-vdW": 6.97, "RPBE": 8.04}, {"member": "Ir(100)", "rev-vdW-DF2": 3.55, "r²SCAN+rVV10": 3.9, "optB88-vdW": 3.55, "RPBE": 4.62}, {"member": "Ir(211)", "rev-vdW-DF2": 3.1, "r²SCAN+rVV10": 3.38, "optB88-vdW": 3.17, "RPBE": 4.25}, {"member": "Mo(110)", "rev-vdW-DF2": 2.91, "r²SCAN+rVV10": 3.23, "optB88-vdW": 2.95, "RPBE": 4.29}, {"member": "Mo(111)", "rev-vdW-DF2": 2.23, "r²SCAN+rVV10": 2.53, "optB88-vdW": 2.32, "RPBE": 3.66}, {"member": "Mo(321)", "rev-vdW-DF2": 1.97, "r²SCAN+rVV10": 2.29, "optB88-vdW": 2.06, "RPBE": 3.47}, {"member": "Rh(211)", "rev-vdW-DF2": 3.45, "r²SCAN+rVV10": 3.77, "optB88-vdW": 3.48, "RPBE": 4.61}, {"member": "Ru(10-15)", "rev-vdW-DF2": 3.08, "r²SCAN+rVV10": 3.35, "optB88-vdW": 3.2, "RPBE": 4.6}, {"member": "RuAl(110)", "rev-vdW-DF2": 4.29, "r²SCAN+rVV10": 4.63, "optB88-vdW": 4.32, "RPBE": 5.35}], "agreement": {"margin": 0.05, "all methods but RPBE": {"on_each_member's_sign": {"agree": 9, "disagree": 0}, "on_each_pair's_order": {"agree": 35, "disagree": 0, "too_close_to_tell": 1}}, "all methods": {"on_each_member's_sign": {"agree": 9, "disagree": 0}, "on_each_pair's_order": {"agree": 31, "disagree": 0, "too_close_to_tell": 5}}, "r²SCAN+rVV10 against rev-vdW-DF2": {"on_each_member's_sign": {"agree": 9, "disagree": 0}, "on_each_pair's_order": {"agree": 35, "disagree": 0, "too_close_to_tell": 1}, "mean_difference": 0.314, "mean_absolute_difference_as_percent_of_the_mean_size": 9.0, "mean_absolute_difference_in_changes_between_members_as_percent_of_their_mean_size": 2.0}, "optB88-vdW against rev-vdW-DF2": {"on_each_member's_sign": {"agree": 9, "disagree": 0}, "on_each_pair's_order": {"agree": 35, "disagree": 0, "too_close_to_tell": 1}, "mean_difference": 0.0511, "mean_absolute_difference_as_percent_of_the_mean_size": 1.5, "mean_absolute_difference_in_changes_between_members_as_percent_of_their_mean_size": 3.4}, "RPBE against rev-vdW-DF2": {"on_each_member's_sign": {"agree": 9, "disagree": 0}, "on_each_pair's_order": {"agree": 31, "disagree": 0, "too_close_to_tell": 5}, "mean_difference": 1.26, "mean_absolute_difference_as_percent_of_the_mean_size": 35.9, "mean_absolute_difference_in_changes_between_members_as_percent_of_their_mean_size": 14.7}}}]}